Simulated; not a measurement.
{"formula": "Ca2Ni2In", "space_group": "C2/c", "property": "Bader charges", "method": {"name": "r²SCAN, with Bader's analysis of the density", "program": "our DFT code", "known_error": "In our tests on over 100 crystals, our DFT code's and VASP's mean charges of an element differed by 0.01 e in the median, and by about 0.3 e at most, in perchlorates, where our DFT code's match a calculation with all the electrons."}, "notes": ["A Bader charge is not an oxidation state: in a salt it's usually smaller, and in an alloy it also counts how the atoms share the space.", "Our own script averages the atoms' charges, and gives any maximum of the density on a bond between two like atoms of a non-metal or metalloid to those atoms.", "Electrons between the atoms, as in an electride, count as an atom's unless the density has a maximum there."], "structure": {"cell": {"a": 9.669, "b": 5.672, "c": 7.815, "beta": 103.37}, "sites": [["Ca", "8f", 0.1477, 0.1405, 0.147], ["Ni", "8f", 0.1445, 0.3517, 0.5032], ["In", "4e", 0, 0.6282, 0.25]], "relaxed_in": "r²SCAN", "starting_structure": "a calculated one, made by putting other elements into a structure from the Materials Project or the Crystallography Open Database and relaxing it with the learned potential PET-OMat"}, "values": {"mean_charges_e": {"Ca": 1.31, "Ni": -0.98, "In": -0.65}, "mean_basin_volumes_Å3": {"Ca": 14.6, "Ni": 22.8, "In": 29.4}}, "ground_state": {"method": "r²SCAN", "program": "our DFT code", "energy_above_hull_meV_per_atom": 32, "magnetic_order": "none"}, "run_times": {"this_property": ["Our DFT code, r²SCAN single point with Bader charges (10 atoms, 450 k-points): 20 s on 16 vCPUs (AMD EPYC)."]}}